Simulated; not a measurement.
{"formula": "Sr5V3O12Br", "space_group": "P6_3/m", "property": "electric field gradients and quadrupole couplings", "method": {"name": "r²SCAN", "program": "dft", "known_error": "In our tests on 74 crystals, 83 quadrupole couplings of various elements lay typically 10% from the measured ones, and within 25% four times in five, though small ones can be far off."}, "notes": ["The gradients are for atoms at rest. Vzz is the tensor's principal value of largest size. A coupling is the size of eQVzz/h, for the isotope's tabulated quadrupole moment Q (Stone, IAEA, INDC(NDS)-0833, 2021). A site's number counts its element's sites in the structure's order.", "The remaining notes are on the crystal's structure and ground state.", "In our tests on thirteen oxides of pentavalent V, the gap in r²SCAN was from 13% narrower than the measured one to 30% wider, and more often wider."], "structure": {"cell": {"a": 10.353, "c": 7.271}, "sites": [["Sr", "4f", "1/3", "2/3", 0.0035], ["Sr", "6h", 0.2611, 0.005, 0.25], ["V", "6h", 0.4103, 0.3744, 0.25], ["O", "6h", 0.1531, 0.6598, 0.25], ["O", "6h", 0.532, 0.1343, 0.25], ["O", "12i", 0.0964, 0.3568, 0.5627], ["Br", "2b", 0, 0, 0]], "relaxed_in": "r²SCAN", "starting_structure": "a calculated one from the Materials Project"}, "values": {"sites": {"Sr1": {"Vzz_1e21_V_per_m2": -4.75, "asymmetry": 0.0, "isotope": "87Sr", "quadrupole_coupling_size_MHz": 35.0, "highest_NQR_line_MHz": 5.84}, "Sr2": {"Vzz_1e21_V_per_m2": -7.02, "asymmetry": 0.43, "isotope": "87Sr", "quadrupole_coupling_size_MHz": 51.8, "highest_NQR_line_MHz": 8.5}, "V": {"Vzz_1e21_V_per_m2": -3.0, "asymmetry": 0.22, "isotope": "51V", "quadrupole_coupling_size_MHz": 3.77, "highest_NQR_line_MHz": 0.804}, "O1": {"Vzz_1e21_V_per_m2": -1.53, "asymmetry": 0.38, "isotope": "17O", "quadrupole_coupling_size_MHz": 0.947, "highest_NQR_line_MHz": 0.276}, "O2": {"Vzz_1e21_V_per_m2": 1.83, "asymmetry": 0.18, "isotope": "17O", "quadrupole_coupling_size_MHz": 1.13, "highest_NQR_line_MHz": 0.337}, "O3": {"Vzz_1e21_V_per_m2": -1.49, "asymmetry": 0.64, "isotope": "17O", "quadrupole_coupling_size_MHz": 0.925, "highest_NQR_line_MHz": 0.26}, "Br": {"Vzz_1e21_V_per_m2": 2.58, "asymmetry": 0.0, "Vzz_axis": "along c", "isotope": "79Br", "quadrupole_coupling_size_MHz": 19.3, "highest_NQR_line_MHz": 9.64}}}, "ground_state": {"method": "r²SCAN", "program": "dft", "energy_above_hull_meV_per_atom": 0, "magnetic_order": "none"}, "notes_on_the_results": {"notes": ["By Löwdin's projections, Br's p orbital along the axis of Vzz holds 1.80 electrons, and the two across it 1.80 each on average. These counts move charge from anions to cations, so they compare only between sites with like neighbours, and to about 0.03 electron. In our tests an imbalance of under 0.2 electron followed the gradient poorly."]}, "run_times": {"this_property": ["r²SCAN single point with electric field gradients (42 atoms, 80 k-points): 15 s on 16 vCPUs (AMD EPYC).", "r²SCAN single point (42 atoms, 80 k-points): 22 s on 16 vCPUs (AMD EPYC).", "Together these used 9.9 vCPU-minutes."]}}